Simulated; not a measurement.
{"formula": "BaFe2(PO4)2", "space_group": "P1", "property": "vacancy", "of": {"defect": "P vacancy", "charge": 0}, "method": {"name": "r²SCAN+U (U = 2.5 eV on Fe) supercell, relaxed in a fixed cell", "program": "dft", "known_error": ""}, "notes": ["Only the neutral defect was calculated, though in a crystal with a gap a charged one may cost less.", "An element's sites are numbered in the order in which the structure lists them.", "The remaining notes are on the crystal's structure and ground state.", "In our tests on oxides, the gap in r²SCAN with a U missed measured ones by 0.5 eV on average, and was about as often too wide as too narrow.", "r²SCAN+U can choose the wrong magnetic order, or give one to a crystal that really has none.", "With a U, an order of the d orbitals can distort a crystal far more than it really does."], "structure": {"cell": {"a": 4.882, "b": 4.887, "c": 8.27, "alpha": 73.25, "beta": 73.7, "gamma": 60.16}, "sites": [["Ba", "1a", 0, 0, 0], ["Fe", "1a", 0.1728, 0.1665, 0.4898], ["Fe", "1a", 0.8265, 0.8405, 0.5106], ["P", "1a", 0.4232, 0.4301, 0.7279], ["P", "1a", 0.5822, 0.5792, 0.2728], ["O", "1a", 0.1552, 0.4438, 0.6528], ["O", "1a", 0.2579, 0.853, 0.3394], ["O", "1a", 0.3497, 0.3614, 0.9215], ["O", "1a", 0.4347, 0.7567, 0.6679], ["O", "1a", 0.5769, 0.2495, 0.3419], ["O", "1a", 0.6369, 0.6411, 0.0791], ["O", "1a", 0.7536, 0.1609, 0.665], ["O", "1a", 0.8579, 0.5733, 0.3352]], "relaxed_in": "r²SCAN+U (U = 2.5 eV on Fe)", "starting_structure": "a calculated one from the Materials Project"}, "values": {"formation_energy_with_its_atom_put_in_its_element_eV": null, "element_as": null, "change_of_net_moment_muB": null}, "ground_state": {"method": "r²SCAN+U", "program": "dft", "energy_above_hull_meV_per_atom": 0, "magnetic_order": "antiferromagnetic"}, "notes_on_the_results": {"notes": ["Its energy isn't settled. It changes how the orbitals are filled over 5.0 Å away, so the supercell has left the crystal's state. In a supercell of 130 atoms that repeats every 10.9 Å, the calculation gave 10.59 eV for the vacancy on P1, against black P (space group Cmce; measured enthalpies usually start from red P or else from white P, which lies higher). The cell's net moment changed by 1.00 μB. A lone vacancy's energy in this crystal may be very different, so nothing here counts as a value. A learned potential (PET-OMat) gave DFT its first guess. 20 further starting structures for DFT had a new bond or two between the vacancy's anions, or one anion moved into the empty site. Those gave no clearly lower form.", "The remaining notes are on the crystal's structure and ground state.", "The crystal's relaxation began in space group R-3 with 13 atoms in the primitive cell, and didn't keep that symmetry."]}, "run_times": {"this_property": ["The learned potential PET-OMat, relaxations of a supercell with a vacancy (129 atoms, 2 defect positions): 5.7 min on 16 vCPUs (AMD EPYC).", "r²SCAN+U relaxation in a fixed cell, 27 runs (8 k-points, spin-polarised): from 15 min (130 atoms, 6 steps) to 68 min (129 atoms, 31 steps) on 16 vCPUs (Intel Xeon), summing to 17 h.", "r²SCAN+U single point, 8 runs (spin-polarised): from 16 s (26 atoms, 40 k-points) to 15 min (129 atoms, 8 k-points) on 16 vCPUs (Intel Xeon), summing to 60 min.", "Together these used 293 vCPU-hours.", "Its runs, timed or not, include those on the perfect crystal, but not any shared ones behind its element's energy."]}}